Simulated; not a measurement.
{"formula": "MnNpF6", "space_group": "Fm-3m", "property": "relaxed structure and formation energy", "method": {"name": "r²SCAN+U (U = 1.7 eV on Mn)", "program": "dft", "known_error": "On oxides and halides with a U in our tests, it missed measured formation enthalpies by 0.03 eV per atom and volumes by 1% on average."}, "notes": ["A learned potential took the relaxation's first steps, and DFT finished it. No distortion of lower symmetry was looked for, except any that an order of spins or orbitals brings, so the crystal may be unstable against one.", "The values with spin–orbit coupling rest on a further run, with no atom moved and the spins started along c. All the others leave it out. With Pa to Cm we haven't tested the coupling's effect on the formation energy against measurement, and it can differ much between functionals and between programs.", "The hull is built from a list of measured and predicted phases of these elements, in the same method. Most of those were relaxed by a learned potential and then loosely by DFT, which in a few left the potential's cell as it was.", "The energies of the metals with a U, and of O₂, F₂ and Cl₂, each have a shift that is fitted to measured formation enthalpies.", "In our tests on fluorides of Cr and Co, the method favoured the metal's higher valence by about 0.2 eV per metal atom, which bears on the energy above the hull.", "The formation energy is relative to Mn's fitted energy, α-Np and F₂'s fitted energy.", "A partly filled 5f shell has several states in r²SCAN, and a calculation can end in one that is up to 0.1 eV per atom above the lowest, with another gap and another ranking of the magnetic orders.", "The moments on neptunium are the spins alone, without the orbital moment, which opposes the spin and is usually as large or larger. The real moments on neptunium, and their order, may be quite different, or they may vanish.", "Neptunium has no stable isotope, so this crystal is radioactive.", "Its gap is called direct or indirect in the zone of the magnetic cell, which is twice as large as the crystal's primitive cell and folds its bands. r²SCAN puts the filled 5f levels of neptunium too high and the empty ones too low, so the real gap may be much wider than r²SCAN's, as it was by 1.5 to 2 eV in our tests of three dioxides.", "With spin–orbit coupling a gap in r²SCAN+U is usually too narrow, so it needn't be nearer the real one than the gap without.", "r²SCAN+U can choose the wrong magnetic order, or give one to a crystal that really has none."], "caution": "Some of these results are doubtful; see the notes after them.", "structure": {"cell": {"a": 8.552}, "sites": [["Mn", "4a", 0, 0, 0], ["Np", "4b", 0.5, 0.5, 0.5], ["F", "24e", 0.2459, 0, 0]], "relaxed_in": "r²SCAN+U (U = 1.7 eV on Mn)", "before_relaxation": {"source": "a calculated one from the Alexandria database", "space_group": "Fm-3m", "cell": {"a": 8.597}, "sites": [["Mn", "4a", 0, 0, 0], ["Np", "4b", 0.5, 0.5, 0.5], ["F", "24e", 0.2469, 0, 0]]}}, "values": {"formation_energy_eV_per_atom": -3.587, "energy_above_hull_meV_per_atom": 31, "band_gap_eV": 2.07, "gap_is_direct": true, "least_direct_gap_eV": 2.07, "density_g_per_cm3": 4.31, "volume_Å3_per_atom": 19.54, "magnetic_order": "antiferromagnetic", "kind_of_order_is_decided_in_this_method": false, "net_moment_μB_per_formula_unit": 0.0, "formation_energy_with_spin_orbit_eV_per_atom": -3.586, "band_gap_with_spin_orbit_eV": 1.91, "dimensions_of_bonding": 3, "is_polar": false, "nearest_neighbours_Å": {"Mn–F": 2.1, "Np–F": 2.17}, "neighbours": {"Mn": "6 F at 2.10 Å [MnF₆ octahedron]", "Np": "6 F at 2.17 Å [NpF₆ octahedron]", "F": "1 Mn at 2.10 Å and 1 Np at 2.17 Å"}, "lowest_mixture_of_other_formulas": [{"formula": "NpF4", "space_group": "C2/c", "share_of_atoms": 0.625, "formation_energy_eV_per_atom": -4.017, "structure_is_from": "OQMD"}, {"formula": "MnF2", "space_group": "P4_2/mnm", "share_of_atoms": 0.375, "formation_energy_eV_per_atom": -2.953, "structure_is_from": "the Materials Project"}], "energy_above_that_mixture_meV_per_atom": 31}, "notes_on_the_results": {"notes": ["A like structure relaxes to a lower minimum, which may have another magnetic order, so the kind of order isn't decided.", "Through its 6 F, Mn shares corners with 6 Np. Through its 6 F, Np shares corners with 6 Mn.", "Another structure of this formula, one from Alexandria in space group Fm-3m, which starts out like the crystal and relaxes to a lower minimum, lies 5 meV per atom below the crystal. That structure has a formation energy of −3.592 eV per atom and 19.5 Å³ per atom, and is listed with 8 atoms in its primitive cell. On its own mesh of k-points, that structure's gap is 2.0 eV in r²SCAN+U (a full calculation may find another magnetic order, and a gap that differs by about 1 eV).", "Occupations of the d shells' natural orbitals, out of 1 for each spin, with U = 1.7 eV on Mn: Mn, majority 1.00 × 3, 0.98 × 2 and minority 0.07 × 2, 0.02 × 3."]}, "run_times": {"relaxation_and_ground_state": ["The learned potential PET-OMat, first guess at the structure, which DFT may not use (8 atoms): 11 s on 4 vCPUs (AMD EPYC).", "r²SCAN+U single point, 23 runs (spin-polarised): from 10 s (8 atoms, 4×4×4 k-mesh) to 3.3 min (16 atoms, 108 k-points, light settings) on 4 vCPUs (Intel Xeon), summing to 17 min.", "r²SCAN+U single point, 2 runs (16 atoms, 256 k-points, spin-polarised): 38 to 47 s each on 16 vCPUs (Intel Xeon).", "r²SCAN+U search for the lowest filling of the orbitals (8 atoms, 16 k-points, spin-polarised, light settings): 10 s on 4 vCPUs (Intel Xeon).", "r²SCAN+U relaxation, 2 runs (8 atoms, spin-polarised): 82 s (6×6×6 k-mesh, 5 steps) and 89 s (4×4×4 k-mesh, 9 steps) on 4 vCPUs (Intel Xeon).", "r²SCAN+U relaxation, 3 runs (16 atoms, spin-polarised): from 39 s (108 k-points, 5 steps) to 68 s (256 k-points, 2 steps) on 16 vCPUs, summing to 2.5 min.", "r²SCAN+U single point with band energies, 2 runs (16 atoms, 256 k-points, spin-polarised): 59 s (bands at 31 k-points) and 76 s (bands at 64 k-points) on 16 vCPUs (Intel Xeon).", "r²SCAN+U single point with band energies (16 atoms, 36 k-points, bands at 12 k-points, spin-polarised): 71 s on 4 vCPUs (Intel Xeon).", "r²SCAN+U+SOC single point with band energies, 2 runs (16 atoms, 36 k-points): 45 s (bands at 12 k-points) and 4.1 min (with a search for the band edges over many further k-points) on 16 vCPUs.", "Together these used 4.4 vCPU-hours."]}}